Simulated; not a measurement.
{"material": "amorphous Ta₀.₉Al₀.₁O₂.₀₆N₀.₂₃ on 4H-SiC", "family": "amorphous insulators on GaN and silicon carbide", "design": {"channel": "4H-SiC", "host": "Ta", "guest": "Al", "share": 0.1, "nitrogen": 0.1}, "what": "one periodic stack of amorphous Ta₀.₉Al₀.₁O₂.₀₆N₀.₂₃ and 4H-SiC(0001), with two interfaces", "formula": "Al3Ta27C120H24N8O72Si120", "method": "Quenched from the melt with the learned potential PET-MAD, and partly relaxed in r²SCAN with the channel's inner planes held. The barriers use this stack's line-up, HSE06 edges for the channel, and dielectric-dependent PBE0 edges for the vibrating glass. The channel is two mirrored halves, whose backs are capped with hydrogen and face each other across a gap.", "check_against_measurements": {"summary": "Barriers for holes were compared with 18 photoemission values from three groups, mostly of simple oxides on GaN. A change of insulator within one group's values was 0.63 eV off, against 1.03 eV for predicting no change, but among the metal oxides alone it was hardly better than predicting no change. Barriers for electrons failed the same check (1.6 eV off, no better than no change), and oxynitrides, the interface's own dipole and the other properties are unchecked.", "properties": {"barrier for holes": {"bar": "missed, with an error in a change of 0.63 eV, where 0.5 was allowed and predicting no change gives 1.03", "least_change_taken_as_resolved": "0.65 eV"}}, "failed": {"barrier for electrons": "an error in a change of 1.63 eV, against a bar of 0.50 and 1.60 for predicting no change"}}, "known_limit": "Against 12 measured cases on GaN and SiC, ten of this method's conduction edges were within about 0.8 eV, as often high as low. MgO's was about 3 eV too low, and that of an oxide of Al and Ti 1.5 eV too high. So a change in the barrier for electrons between insulators was no better than predicting none.", "caveats": ["By our own rule, a cell is partly crystallised if its cations' strongest Bragg peak is over half a perfect crystal's. Glassy ones have 0.15 to 0.4 of it, and some lie between.", "The hybrid's gaps of these glasses can miss those of real films by about 2 eV either way. Silica's is 9.9 eV against a measured 8.9 (Afanas'ev and Stesmans, 2000), and MgO's barriers on GaN are 2.3 eV for holes and 0.1 for electrons, against a measured 1.2 and 2.8 (Supardan and colleagues, 2019)."], "quench_ps": 13.8, "partly_crystallised": false, "strongest_bragg_peak_of_the_cations": 0.251, "barriers_ev": {"electrons": -0.14, "holes": 1.966}, "r2scan_gap_at_one_k_point_ev": 1.857, "largest_force_left_ev_angstrom": 0.057, "structure_from_learned_potential": {"lattice_angstrom": [[9.228, 5.328, 0.0], [-9.228, 5.328, 0.0], [0.0, 0.0, 45.502]], "sites_fractional": [["Si", 0.9989, 0.5008, 0.6016], ["Si", 0.1646, 0.8377, 0.6029], ["Si", 0.9942, 0.9991, 0.6034], ["Si", 0.1617, 0.3379, 0.6041], ["Si", 0.3309, 0.6665, 0.6025], ["Si", 0.333, 0.1722, 0.6021], ["Si", 0.4942, 0.4993, 0.6008], ["Si", 0.6625, 0.8285, 0.6011], ["Si", 0.4961, 0.0016, 0.6026], ["Si", 0.6659, 0.3384, 0.5989], ["Si", 0.8335, 0.6666, 0.6051], ["Si", 0.824, 0.162, 0.6036], ["C", 0.1662, 0.6703, 0.5887], ["C", 0.3311, 0.0026, 0.5889], ["C", 0.162, 0.1684, 0.5902], ["C", 0.3284, 0.4999, 0.5878], ["C", 0.4974, 0.8345, 0.589], ["C", 0.4981, 0.3358, 0.587], ["C", 0.6653, 0.6638, 0.5886], ["C", 0.829, 0.9986, 0.5886], ["C", 0.6628, 0.1672, 0.5881], ["C", 0.8341, 0.5034, 0.5881], ["C", 0.9973, 0.835, 0.5892], ["C", 0.9931, 0.3297, 0.5891], ["Si", 0.1668, 0.6676, 0.5472], ["Si", 0.3328, 0.0003, 0.5472], ["Si", 0.1654, 0.1669, 0.5478], ["Si", 0.332, 0.4997, 0.5468], ["Si", 0.4993, 0.8335, 0.5472], ["Si", 0.4995, 0.3338, 0.5462], ["Si", 0.6671, 0.6661, 0.5471], ["Si", 0.833, 0.0, 0.5472], ["Si", 0.6664, 0.1664, 0.5468], ["Si", 0.834, 0.5014, 0.5468], ["Si", 0.9992, 0.8336, 0.5476], ["Si", 0.9986, 0.3321, 0.5474], ["C", 0.1667, 0.5, 0.5332], ["C", 0.3333, 0.8333, 0.5332], ["C", 0.1667, 1.0, 0.5332], ["C", 0.3333, 0.3333, 0.5332], ["C", 0.5, 0.6667, 0.5332], ["C", 0.5, 0.1667, 0.5332], ["C", 0.6667, 0.5, 0.5332], ["C", 0.8333, 0.8333, 0.5332], ["C", 0.6667, 1.0, 0.5332], ["C", 0.8333, 0.3333, 0.5332], ["C", 0.0, 0.6667, 0.5332], ["C", 0.0, 0.1667, 0.5332], ["Si", 0.1667, 0.5, 0.4916], ["Si", 0.3333, 0.8333, 0.4916], ["Si", 0.1667, 1.0, 0.4916], ["Si", 0.3333, 0.3333, 0.4916], ["Si", 0.5, 0.6667, 0.4916], ["Si", 0.5, 0.1667, 0.4916], ["Si", 0.6667, 0.5, 0.4916], ["Si", 0.8333, 0.8333, 0.4916], ["Si", 0.6667, 1.0, 0.4916], ["Si", 0.8333, 0.3333, 0.4916], ["Si", 0.0, 0.6667, 0.4916], ["Si", 0.0, 0.1667, 0.4916], ["C", 0.1667, 0.6667, 0.4777], ["C", 0.3333, 0.0, 0.4777], ["C", 0.1667, 0.1667, 0.4777], ["C", 0.3333, 0.5, 0.4777], ["C", 0.5, 0.8333, 0.4777], ["C", 0.5, 0.3333, 0.4777], ["C", 0.6667, 0.6667, 0.4777], ["C", 0.8333, 0.0, 0.4777], ["C", 0.6667, 0.1667, 0.4777], ["C", 0.8333, 0.5, 0.4777], ["C", 0.0, 0.8333, 0.4777], ["C", 0.0, 0.3333, 0.4777], ["Si", 0.1667, 0.6667, 0.4362], ["Si", 0.3333, 0.0, 0.4362], ["Si", 0.1667, 0.1667, 0.4362], ["Si", 0.3333, 0.5, 0.4362], ["Si", 0.5, 0.8333, 0.4362], ["Si", 0.5, 0.3333, 0.4362], ["Si", 0.6667, 0.6667, 0.4362], ["Si", 0.8333, 0.0, 0.4362], ["Si", 0.6667, 0.1667, 0.4362], ["Si", 0.8333, 0.5, 0.4362], ["Si", 0.0, 0.8333, 0.4362], ["Si", 0.0, 0.3333, 0.4362], ["C", 1.0, 0.5, 0.4225], ["C", 0.1667, 0.8333, 0.4225], ["C", 0.0, 0.0, 0.4225], ["C", 0.1667, 0.3333, 0.4225], ["C", 0.3333, 0.6667, 0.4225], ["C", 0.3333, 0.1667, 0.4225], ["C", 0.5, 0.5, 0.4225], ["C", 0.6667, 0.8333, 0.4225], ["C", 0.5, 1.0, 0.4225], ["C", 0.6667, 0.3333, 0.4225], ["C", 0.8333, 0.6667, 0.4225], ["C", 0.8333, 0.1667, 0.4225], ["Si", 1.0, 0.5, 0.3809], ["Si", 0.1667, 0.8333, 0.3809], ["Si", 0.0, 0.0, 0.3809], ["Si", 0.1667, 0.3333, 0.3809], ["Si", 0.3333, 0.6667, 0.3809], ["Si", 0.3333, 0.1667, 0.3809], ["Si", 0.5, 0.5, 0.3809], ["Si", 0.6667, 0.8333, 0.3809], ["Si", 0.5, 1.0, 0.3809], ["Si", 0.6667, 0.3333, 0.3809], ["Si", 0.8333, 0.6667, 0.3809], ["Si", 0.8333, 0.1667, 0.3809], ["C", 0.1667, 0.6667, 0.3671], ["C", 0.3333, 0.0, 0.3671], ["C", 0.1667, 0.1667, 0.3671], ["C", 0.3333, 0.5, 0.3671], ["C", 0.5, 0.8333, 0.3671], ["C", 0.5, 0.3333, 0.3671], ["C", 0.6667, 0.6667, 0.3671], ["C", 0.8333, 0.0, 0.3671], ["C", 0.6667, 0.1667, 0.3671], ["C", 0.8333, 0.5, 0.3671], ["C", 0.0, 0.8333, 0.3671], ["C", 0.0, 0.3333, 0.3671], ["H", 0.1667, 0.6667, 0.3435], ["H", 0.3333, 0.0, 0.3435], ["H", 0.1667, 0.1667, 0.3435], ["H", 0.3333, 0.5, 0.3435], ["H", 0.5, 0.8333, 0.3435], ["H", 0.5, 0.3333, 0.3435], ["H", 0.6667, 0.6667, 0.3435], ["H", 0.8333, 0.0, 0.3435], ["H", 0.6667, 0.1667, 0.3435], ["H", 0.8333, 0.5, 0.3435], ["H", 0.0, 0.8333, 0.3435], ["H", 0.0, 0.3333, 0.3435], ["Si", 0.0, 0.5012, 0.0019], ["Si", 0.169, 0.8364, 0.0007], ["Si", 0.0036, 0.0069, 0.9993], ["Si", 0.1723, 0.3381, 0.0003], ["Si", 0.3348, 0.672, 0.0008], ["Si", 0.3353, 0.1724, 0.0011], ["Si", 0.5075, 0.5078, 0.999], ["Si", 0.6696, 0.8386, 0.0012], ["Si", 0.5001, 0.005, 0.9998], ["Si", 0.6669, 0.335, 0.0005], ["Si", 0.8326, 0.6678, 0.9993], ["Si", 0.8335, 0.1656, 0.9993], ["C", 0.1667, 0.6688, 0.015], ["C", 0.3331, 0.0039, 0.0143], ["C", 0.1684, 0.1699, 0.0141], ["C", 0.3379, 0.505, 0.0132], ["C", 0.5015, 0.838, 0.0137], ["C", 0.5011, 0.3382, 0.0142], ["C", 0.6699, 0.6715, 0.0143], ["C", 0.8376, 0.0033, 0.0143], ["C", 0.6695, 0.1688, 0.014], ["C", 0.8338, 0.5024, 0.0139], ["C", 0.0006, 0.837, 0.0123], ["C", 0.0018, 0.3341, 0.0131], ["Si", 0.1667, 0.6671, 0.0558], ["Si", 0.3334, 0.0007, 0.0555], ["Si", 0.1667, 0.1669, 0.0555], ["Si", 0.3344, 0.5008, 0.055], ["Si", 0.5003, 0.8343, 0.0552], ["Si", 0.5001, 0.3343, 0.0553], ["Si", 0.6672, 0.6672, 0.0554], ["Si", 0.8343, 0.0006, 0.0554], ["Si", 0.6673, 0.1668, 0.0551], ["Si", 0.8331, 0.5004, 0.0554], ["Si", 0.9997, 0.8341, 0.0548], ["Si", 0.0, 0.333, 0.0551], ["C", 0.1667, 0.5, 0.069], ["C", 0.3333, 0.8333, 0.069], ["C", 0.1667, 1.0, 0.069], ["C", 0.3333, 0.3333, 0.069], ["C", 0.5, 0.6667, 0.069], ["C", 0.5, 0.1667, 0.069], ["C", 0.6667, 0.5, 0.069], ["C", 0.8333, 0.8333, 0.069], ["C", 0.6667, 1.0, 0.069], ["C", 0.8333, 0.3333, 0.069], ["C", 0.0, 0.6667, 0.069], ["C", 0.0, 0.1667, 0.069], ["Si", 0.1667, 0.5, 0.1107], ["Si", 0.3333, 0.8333, 0.1107], ["Si", 0.1667, 1.0, 0.1107], ["Si", 0.3333, 0.3333, 0.1107], ["Si", 0.5, 0.6667, 0.1107], ["Si", 0.5, 0.1667, 0.1107], ["Si", 0.6667, 0.5, 0.1107], ["Si", 0.8333, 0.8333, 0.1107], ["Si", 0.6667, 1.0, 0.1107], ["Si", 0.8333, 0.3333, 0.1107], ["Si", 0.0, 0.6667, 0.1107], ["Si", 0.0, 0.1667, 0.1107], ["C", 0.1667, 0.6667, 0.1245], ["C", 0.3333, 0.0, 0.1245], ["C", 0.1667, 0.1667, 0.1245], ["C", 0.3333, 0.5, 0.1245], ["C", 0.5, 0.8333, 0.1245], ["C", 0.5, 0.3333, 0.1245], ["C", 0.6667, 0.6667, 0.1245], ["C", 0.8333, 0.0, 0.1245], ["C", 0.6667, 0.1667, 0.1245], ["C", 0.8333, 0.5, 0.1245], ["C", 0.0, 0.8333, 0.1245], ["C", 0.0, 0.3333, 0.1245], ["Si", 0.1667, 0.6667, 0.166], ["Si", 0.3333, 0.0, 0.166], ["Si", 0.1667, 0.1667, 0.166], ["Si", 0.3333, 0.5, 0.166], ["Si", 0.5, 0.8333, 0.166], ["Si", 0.5, 0.3333, 0.166], ["Si", 0.6667, 0.6667, 0.166], ["Si", 0.8333, 0.0, 0.166], ["Si", 0.6667, 0.1667, 0.166], ["Si", 0.8333, 0.5, 0.166], ["Si", 0.0, 0.8333, 0.166], ["Si", 0.0, 0.3333, 0.166], ["C", 1.0, 0.5, 0.1797], ["C", 0.1667, 0.8333, 0.1797], ["C", 0.0, 0.0, 0.1797], ["C", 0.1667, 0.3333, 0.1797], ["C", 0.3333, 0.6667, 0.1797], ["C", 0.3333, 0.1667, 0.1797], ["C", 0.5, 0.5, 0.1797], ["C", 0.6667, 0.8333, 0.1797], ["C", 0.5, 1.0, 0.1797], ["C", 0.6667, 0.3333, 0.1797], ["C", 0.8333, 0.6667, 0.1797], ["C", 0.8333, 0.1667, 0.1797], ["Si", 1.0, 0.5, 0.2213], ["Si", 0.1667, 0.8333, 0.2213], ["Si", 0.0, 0.0, 0.2213], ["Si", 0.1667, 0.3333, 0.2213], ["Si", 0.3333, 0.6667, 0.2213], ["Si", 0.3333, 0.1667, 0.2213], ["Si", 0.5, 0.5, 0.2213], ["Si", 0.6667, 0.8333, 0.2213], ["Si", 0.5, 1.0, 0.2213], ["Si", 0.6667, 0.3333, 0.2213], ["Si", 0.8333, 0.6667, 0.2213], ["Si", 0.8333, 0.1667, 0.2213], ["C", 0.1667, 0.6667, 0.2352], ["C", 0.3333, 0.0, 0.2352], ["C", 0.1667, 0.1667, 0.2352], ["C", 0.3333, 0.5, 0.2352], ["C", 0.5, 0.8333, 0.2352], ["C", 0.5, 0.3333, 0.2352], ["C", 0.6667, 0.6667, 0.2352], ["C", 0.8333, 0.0, 0.2352], ["C", 0.6667, 0.1667, 0.2352], ["C", 0.8333, 0.5, 0.2352], ["C", 0.0, 0.8333, 0.2352], ["C", 0.0, 0.3333, 0.2352], ["H", 0.1667, 0.6667, 0.2587], ["H", 0.3333, 0.0, 0.2587], ["H", 0.1667, 0.1667, 0.2587], ["H", 0.3333, 0.5, 0.2587], ["H", 0.5, 0.8333, 0.2587], ["H", 0.5, 0.3333, 0.2587], ["H", 0.6667, 0.6667, 0.2587], ["H", 0.8333, 0.0, 0.2587], ["H", 0.6667, 0.1667, 0.2587], ["H", 0.8333, 0.5, 0.2587], ["H", 0.0, 0.8333, 0.2587], ["H", 0.0, 0.3333, 0.2587], ["O", 0.1115, 0.0713, 0.7343], ["N", 0.7921, 0.1363, 0.6419], ["Ta", 0.8428, 0.3624, 0.8273], ["Ta", 0.5193, 0.7489, 0.7873], ["O", 0.5194, 0.7755, 0.7471], ["Ta", 0.1857, 0.5203, 0.8232], ["O", 0.533, 0.5287, 0.9636], ["O", 0.2262, 0.3402, 0.9045], ["O", 0.7746, 0.2837, 0.6887], ["O", 0.2445, 0.1694, 0.7921], ["O", 0.5092, 0.3445, 0.762], ["Ta", 0.8523, 0.2779, 0.7261], ["O", 0.0644, 0.8675, 0.772], ["O", 0.6671, 0.3435, 0.6355], ["O", 0.2083, 0.4034, 0.7984], ["O", 0.2686, 0.1188, 0.9114], ["O", 0.5001, 0.0188, 0.6388], ["N", 0.6397, 0.8452, 0.6888], ["O", 0.9707, 0.993, 0.6399], ["Ta", 0.3521, 0.3603, 0.7748], ["O", 0.6477, 0.954, 0.7898], ["O", 0.0601, 0.6843, 0.911], ["O", 0.8472, 0.546, 0.8462], ["O", 0.581, 0.9879, 0.844], ["O", 0.8334, 0.1437, 0.9637], ["Ta", 0.4257, 0.3359, 0.6706], ["O", 0.3342, 0.6575, 0.6384], ["Ta", 0.3582, 0.5739, 0.8906], ["Ta", 0.2864, 0.082, 0.8693], ["Ta", 0.6151, 0.0954, 0.8833], ["O", 0.2444, 0.266, 0.6872], ["O", 0.3381, 0.1797, 0.9639], ["N", 0.8919, 0.0766, 0.7011], ["Ta", 0.0709, 0.2419, 0.8722], ["O", 0.007, 0.5068, 0.9653], ["O", 0.8098, 0.4004, 0.747], ["O", 0.4103, 0.7418, 0.8705], ["Ta", 0.6329, 0.1928, 0.6602], ["Ta", 0.705, 0.9236, 0.7268], ["O", 0.8068, 0.6169, 0.8939], ["O", 0.0143, 0.5078, 0.6369], ["O", 0.1594, 0.3636, 0.6396], ["Ta", 0.0025, 0.7151, 0.8736], ["O", 0.4592, 0.2589, 0.8651], ["Ta", 0.6544, 0.4224, 0.8744], ["Ta", 0.1783, 0.1933, 0.9357], ["O", 0.2753, 0.4573, 0.8555], ["N", 0.8515, 0.6678, 0.6422], ["Ta", 0.7858, 0.0159, 0.8214], ["O", 0.1642, 0.8499, 0.6391], ["Ta", 0.1009, 0.2216, 0.7176], ["O", 0.5604, 0.1676, 0.9139], ["O", 0.6821, 0.8531, 0.9655], ["O", 0.8183, 0.8615, 0.7461], ["Ta", 0.0119, 0.741, 0.6668], ["Ta", 0.5035, 0.6541, 0.6693], ["Ta", 0.111, 0.9797, 0.8048], ["O", 0.696, 0.0111, 0.9076], ["Ta", 0.8167, 0.9927, 0.6626], ["N", 0.2655, 0.9708, 0.8305], ["Ta", 0.8118, 0.9888, 0.9361], ["O", 0.3203, 0.6779, 0.9653], ["O", 0.6064, 0.5286, 0.8467], ["O", 0.6913, 0.3439, 0.8051], ["O", 0.8448, 0.2047, 0.8095], ["O", 0.9497, 0.017, 0.8068], ["O", 0.5908, 0.4227, 0.9135], ["N", 0.5348, 0.5212, 0.6898], ["O", 0.7665, 0.5996, 0.7836], ["O", 0.3508, 0.2014, 0.6369], ["O", 0.8776, 0.0931, 0.8603], ["Al", 0.9904, 0.886, 0.7372], ["O", 0.1682, 0.8223, 0.9646], ["O", 0.693, 0.0953, 0.7362], ["O", 0.4867, 0.5564, 0.7891], ["O", 0.5018, 0.2179, 0.6852], ["O", 0.9965, 0.1282, 0.9122], ["O", 0.0906, 0.9084, 0.8803], ["O", 0.0228, 0.3754, 0.8534], ["O", 0.8001, 0.8206, 0.921], ["O", 0.5282, 0.6293, 0.9106], ["O", 0.4896, 0.021, 0.9649], ["O", 0.2723, 0.3713, 0.7408], ["O", 0.0443, 0.3666, 0.6972], ["Ta", 0.3577, 0.8557, 0.8419], ["Ta", 0.6802, 0.6141, 0.9319], ["N", 0.7361, 0.2897, 0.8671], ["O", 0.3254, 0.5929, 0.6892], ["O", 0.0151, 0.5077, 0.8075], ["O", 0.0804, 0.6268, 0.6849], ["O", 0.3939, 0.9774, 0.8794], ["Ta", 0.1475, 0.5054, 0.6671], ["Al", 0.6904, 0.4178, 0.7703], ["Al", 0.5039, 0.1775, 0.9486], ["O", 0.65, 0.3263, 0.9654], ["O", 0.4808, 0.4955, 0.637], ["O", 0.6836, 0.7852, 0.8199], ["O", 0.186, 0.3296, 0.9644], ["N", 0.3486, 0.7208, 0.8095], ["Ta", 0.7618, 0.6562, 0.8211], ["O", 0.9848, 0.8198, 0.7018], ["O", 0.8192, 0.6556, 0.9635], ["O", 0.9542, 0.8011, 0.832], ["Ta", 0.1525, 0.6578, 0.9439], ["O", 0.2217, 0.5756, 0.9148], ["O", 0.1608, 0.1568, 0.8525], ["O", 0.9928, 0.2602, 0.7482], ["O", 0.1572, 0.6958, 0.8538], ["O", 0.0152, 0.0307, 0.9621], ["O", 0.6599, 0.8142, 0.6371]]}, "structure_after_r2scan": {"lattice_angstrom": [[9.228, 5.328, 0.0], [-9.228, 5.328, 0.0], [0.0, 0.0, 45.502]], "sites_fractional": [["Si", 0.9999, 0.5011, 0.6022], ["Si", 0.164, 0.8342, 0.6024], ["Si", 0.9953, 0.9975, 0.6025], ["Si", 0.1614, 0.3355, 0.6034], ["Si", 0.331, 0.6639, 0.6027], ["Si", 0.333, 0.1698, 0.6019], ["Si", 0.4943, 0.497, 0.6004], ["Si", 0.6629, 0.8267, 0.6008], ["Si", 0.4956, 0.9985, 0.6024], ["Si", 0.6661, 0.3354, 0.5994], ["Si", 0.8323, 0.6638, 0.6045], ["Si", 0.8251, 0.1595, 0.6032], ["C", 0.1667, 0.668, 0.5886], ["C", 0.3306, 0.0002, 0.589], ["C", 0.1629, 0.1671, 0.5899], ["C", 0.3288, 0.4981, 0.5878], ["C", 0.4973, 0.8322, 0.5891], ["C", 0.499, 0.3338, 0.5872], ["C", 0.6647, 0.6621, 0.5883], ["C", 0.8295, 0.9967, 0.5882], ["C", 0.6629, 0.1649, 0.5882], ["C", 0.8338, 0.5004, 0.5882], ["C", 0.9973, 0.8329, 0.5889], ["C", 0.9932, 0.3297, 0.5893], ["Si", 0.1669, 0.667, 0.5472], ["Si", 0.3326, 0.9998, 0.5472], ["Si", 0.1657, 0.1667, 0.5476], ["Si", 0.3321, 0.4995, 0.5468], ["Si", 0.4991, 0.833, 0.5472], ["Si", 0.4998, 0.3336, 0.5463], ["Si", 0.6669, 0.6657, 0.547], ["Si", 0.8329, 0.9996, 0.5469], ["Si", 0.6664, 0.1661, 0.5468], ["Si", 0.8339, 0.5006, 0.5469], ["Si", 0.9992, 0.8331, 0.5474], ["Si", 0.9984, 0.3323, 0.5475], ["C", 0.1667, 0.5, 0.5332], ["C", 0.3333, 0.8333, 0.5332], ["C", 0.1667, 1.0, 0.5332], ["C", 0.3333, 0.3333, 0.5332], ["C", 0.5, 0.6667, 0.5332], ["C", 0.5, 0.1667, 0.5332], ["C", 0.6667, 0.5, 0.5332], ["C", 0.8333, 0.8333, 0.5332], ["C", 0.6667, 1.0, 0.5332], ["C", 0.8333, 0.3333, 0.5332], ["C", 0.0, 0.6667, 0.5332], ["C", 0.0, 0.1667, 0.5332], ["Si", 0.1667, 0.5, 0.4916], ["Si", 0.3333, 0.8333, 0.4916], ["Si", 0.1667, 1.0, 0.4916], ["Si", 0.3333, 0.3333, 0.4916], ["Si", 0.5, 0.6667, 0.4916], ["Si", 0.5, 0.1667, 0.4916], ["Si", 0.6667, 0.5, 0.4916], ["Si", 0.8333, 0.8333, 0.4916], ["Si", 0.6667, 1.0, 0.4916], ["Si", 0.8333, 0.3333, 0.4916], ["Si", 0.0, 0.6667, 0.4916], ["Si", 0.0, 0.1667, 0.4916], ["C", 0.1667, 0.6667, 0.4777], ["C", 0.3333, 0.0, 0.4777], ["C", 0.1667, 0.1667, 0.4777], ["C", 0.3333, 0.5, 0.4777], ["C", 0.5, 0.8333, 0.4777], ["C", 0.5, 0.3333, 0.4777], ["C", 0.6667, 0.6667, 0.4777], ["C", 0.8333, 0.0, 0.4777], ["C", 0.6667, 0.1667, 0.4777], ["C", 0.8333, 0.5, 0.4777], ["C", 0.0, 0.8333, 0.4777], ["C", 0.0, 0.3333, 0.4777], ["Si", 0.1667, 0.6667, 0.4362], ["Si", 0.3333, 0.0, 0.4362], ["Si", 0.1667, 0.1667, 0.4362], ["Si", 0.3333, 0.5, 0.4362], ["Si", 0.5, 0.8333, 0.4362], ["Si", 0.5, 0.3333, 0.4362], ["Si", 0.6667, 0.6667, 0.4362], ["Si", 0.8333, 0.0, 0.4362], ["Si", 0.6667, 0.1667, 0.4362], ["Si", 0.8333, 0.5, 0.4362], ["Si", 0.0, 0.8333, 0.4362], ["Si", 0.0, 0.3333, 0.4362], ["C", 1.0, 0.5, 0.4225], ["C", 0.1667, 0.8333, 0.4225], ["C", 0.0, 0.0, 0.4225], ["C", 0.1667, 0.3333, 0.4225], ["C", 0.3333, 0.6667, 0.4225], ["C", 0.3333, 0.1667, 0.4225], ["C", 0.5, 0.5, 0.4225], ["C", 0.6667, 0.8333, 0.4225], ["C", 0.5, 1.0, 0.4225], ["C", 0.6667, 0.3333, 0.4225], ["C", 0.8333, 0.6667, 0.4225], ["C", 0.8333, 0.1667, 0.4225], ["Si", 1.0, 0.5, 0.3809], ["Si", 0.1667, 0.8333, 0.3809], ["Si", 0.0, 0.0, 0.3809], ["Si", 0.1667, 0.3333, 0.3809], ["Si", 0.3333, 0.6667, 0.3809], ["Si", 0.3333, 0.1667, 0.3809], ["Si", 0.5, 0.5, 0.3809], ["Si", 0.6667, 0.8333, 0.3809], ["Si", 0.5, 1.0, 0.3809], ["Si", 0.6667, 0.3333, 0.3809], ["Si", 0.8333, 0.6667, 0.3809], ["Si", 0.8333, 0.1667, 0.3809], ["C", 0.1667, 0.6667, 0.3671], ["C", 0.3333, 0.0, 0.3671], ["C", 0.1667, 0.1667, 0.3671], ["C", 0.3333, 0.5, 0.3671], ["C", 0.5, 0.8333, 0.3671], ["C", 0.5, 0.3333, 0.3671], ["C", 0.6667, 0.6667, 0.3671], ["C", 0.8333, 0.0, 0.3671], ["C", 0.6667, 0.1667, 0.3671], ["C", 0.8333, 0.5, 0.3671], ["C", 0.0, 0.8333, 0.3671], ["C", 0.0, 0.3333, 0.3671], ["H", 0.1667, 0.6667, 0.3435], ["H", 0.3333, 0.0, 0.3435], ["H", 0.1667, 0.1667, 0.3435], ["H", 0.3333, 0.5, 0.3435], ["H", 0.5, 0.8333, 0.3435], ["H", 0.5, 0.3333, 0.3435], ["H", 0.6667, 0.6667, 0.3435], ["H", 0.8333, 0.0, 0.3435], ["H", 0.6667, 0.1667, 0.3435], ["H", 0.8333, 0.5, 0.3435], ["H", 0.0, 0.8333, 0.3435], ["H", 0.0, 0.3333, 0.3435], ["Si", 0.0005, 0.4986, 0.0016], ["Si", 0.1693, 0.8337, 0.0005], ["Si", 0.0039, 0.0032, 0.9997], ["Si", 0.1729, 0.3349, 0.0], ["Si", 0.336, 0.6697, 0.0007], ["Si", 0.3369, 0.1696, 0.0011], ["Si", 0.5083, 0.5052, 0.999], ["Si", 0.6701, 0.8355, 0.0011], ["Si", 0.5012, 0.0021, 0.9998], ["Si", 0.6679, 0.332, 0.0003], ["Si", 0.8334, 0.6648, 0.9995], ["Si", 0.8339, 0.1624, 0.9991], ["C", 0.1675, 0.6665, 0.0148], ["C", 0.3337, 0.0011, 0.0141], ["C", 0.1694, 0.1674, 0.0139], ["C", 0.3383, 0.5025, 0.0128], ["C", 0.5025, 0.8356, 0.0136], ["C", 0.5023, 0.336, 0.014], ["C", 0.6705, 0.6691, 0.0142], ["C", 0.8378, 0.0006, 0.0143], ["C", 0.6703, 0.1665, 0.0139], ["C", 0.8345, 0.4996, 0.0138], ["C", 0.0013, 0.8342, 0.0123], ["C", 0.0025, 0.3317, 0.0126], ["Si", 0.1667, 0.6667, 0.0557], ["Si", 0.3333, 0.0001, 0.0554], ["Si", 0.1669, 0.1664, 0.0555], ["Si", 0.3345, 0.5004, 0.0549], ["Si", 0.5004, 0.8339, 0.0552], ["Si", 0.5002, 0.3339, 0.0553], ["Si", 0.6672, 0.6668, 0.0553], ["Si", 0.8342, 0.0001, 0.0554], ["Si", 0.6675, 0.1664, 0.0551], ["Si", 0.8331, 0.4998, 0.0553], ["Si", 0.9998, 0.8335, 0.0549], ["Si", 0.0001, 0.3325, 0.055], ["C", 0.1667, 0.5, 0.069], ["C", 0.3333, 0.8333, 0.069], ["C", 0.1667, 1.0, 0.069], ["C", 0.3333, 0.3333, 0.069], ["C", 0.5, 0.6667, 0.069], ["C", 0.5, 0.1667, 0.069], ["C", 0.6667, 0.5, 0.069], ["C", 0.8333, 0.8333, 0.069], ["C", 0.6667, 1.0, 0.069], ["C", 0.8333, 0.3333, 0.069], ["C", 0.0, 0.6667, 0.069], ["C", 0.0, 0.1667, 0.069], ["Si", 0.1667, 0.5, 0.1107], ["Si", 0.3333, 0.8333, 0.1107], ["Si", 0.1667, 1.0, 0.1107], ["Si", 0.3333, 0.3333, 0.1107], ["Si", 0.5, 0.6667, 0.1107], ["Si", 0.5, 0.1667, 0.1107], ["Si", 0.6667, 0.5, 0.1107], ["Si", 0.8333, 0.8333, 0.1107], ["Si", 0.6667, 1.0, 0.1107], ["Si", 0.8333, 0.3333, 0.1107], ["Si", 0.0, 0.6667, 0.1107], ["Si", 0.0, 0.1667, 0.1107], ["C", 0.1667, 0.6667, 0.1245], ["C", 0.3333, 0.0, 0.1245], ["C", 0.1667, 0.1667, 0.1245], ["C", 0.3333, 0.5, 0.1245], ["C", 0.5, 0.8333, 0.1245], ["C", 0.5, 0.3333, 0.1245], ["C", 0.6667, 0.6667, 0.1245], ["C", 0.8333, 0.0, 0.1245], ["C", 0.6667, 0.1667, 0.1245], ["C", 0.8333, 0.5, 0.1245], ["C", 0.0, 0.8333, 0.1245], ["C", 0.0, 0.3333, 0.1245], ["Si", 0.1667, 0.6667, 0.166], ["Si", 0.3333, 0.0, 0.166], ["Si", 0.1667, 0.1667, 0.166], ["Si", 0.3333, 0.5, 0.166], ["Si", 0.5, 0.8333, 0.166], ["Si", 0.5, 0.3333, 0.166], ["Si", 0.6667, 0.6667, 0.166], ["Si", 0.8333, 0.0, 0.166], ["Si", 0.6667, 0.1667, 0.166], ["Si", 0.8333, 0.5, 0.166], ["Si", 0.0, 0.8333, 0.166], ["Si", 0.0, 0.3333, 0.166], ["C", 1.0, 0.5, 0.1797], ["C", 0.1667, 0.8333, 0.1797], ["C", 0.0, 0.0, 0.1797], ["C", 0.1667, 0.3333, 0.1797], ["C", 0.3333, 0.6667, 0.1797], ["C", 0.3333, 0.1667, 0.1797], ["C", 0.5, 0.5, 0.1797], ["C", 0.6667, 0.8333, 0.1797], ["C", 0.5, 1.0, 0.1797], ["C", 0.6667, 0.3333, 0.1797], ["C", 0.8333, 0.6667, 0.1797], ["C", 0.8333, 0.1667, 0.1797], ["Si", 1.0, 0.5, 0.2213], ["Si", 0.1667, 0.8333, 0.2213], ["Si", 0.0, 0.0, 0.2213], ["Si", 0.1667, 0.3333, 0.2213], ["Si", 0.3333, 0.6667, 0.2213], ["Si", 0.3333, 0.1667, 0.2213], ["Si", 0.5, 0.5, 0.2213], ["Si", 0.6667, 0.8333, 0.2213], ["Si", 0.5, 1.0, 0.2213], ["Si", 0.6667, 0.3333, 0.2213], ["Si", 0.8333, 0.6667, 0.2213], ["Si", 0.8333, 0.1667, 0.2213], ["C", 0.1667, 0.6667, 0.2352], ["C", 0.3333, 0.0, 0.2352], ["C", 0.1667, 0.1667, 0.2352], ["C", 0.3333, 0.5, 0.2352], ["C", 0.5, 0.8333, 0.2352], ["C", 0.5, 0.3333, 0.2352], ["C", 0.6667, 0.6667, 0.2352], ["C", 0.8333, 0.0, 0.2352], ["C", 0.6667, 0.1667, 0.2352], ["C", 0.8333, 0.5, 0.2352], ["C", 0.0, 0.8333, 0.2352], ["C", 0.0, 0.3333, 0.2352], ["H", 0.1667, 0.6667, 0.2587], ["H", 0.3333, 0.0, 0.2587], ["H", 0.1667, 0.1667, 0.2587], ["H", 0.3333, 0.5, 0.2587], ["H", 0.5, 0.8333, 0.2587], ["H", 0.5, 0.3333, 0.2587], ["H", 0.6667, 0.6667, 0.2587], ["H", 0.8333, 0.0, 0.2587], ["H", 0.6667, 0.1667, 0.2587], ["H", 0.8333, 0.5, 0.2587], ["H", 0.0, 0.8333, 0.2587], ["H", 0.0, 0.3333, 0.2587], ["O", 0.1254, 0.0543, 0.7299], ["N", 0.7945, 0.1301, 0.6415], ["Ta", 0.8419, 0.3374, 0.827], ["Ta", 0.5273, 0.729, 0.7882], ["O", 0.5345, 0.7538, 0.7481], ["Ta", 0.187, 0.5018, 0.8233], ["O", 0.5338, 0.5233, 0.9633], ["O", 0.238, 0.3274, 0.9051], ["O", 0.7718, 0.2556, 0.6899], ["O", 0.2514, 0.1502, 0.7908], ["O", 0.5184, 0.3291, 0.7605], ["Ta", 0.8618, 0.2559, 0.7263], ["O", 0.0815, 0.8546, 0.7696], ["O", 0.6673, 0.336, 0.6364], ["O", 0.2209, 0.3913, 0.7987], ["O", 0.2595, 0.0947, 0.9115], ["O", 0.5001, 0.0112, 0.6387], ["N", 0.6446, 0.8396, 0.6888], ["O", 0.9739, 0.9934, 0.639], ["Ta", 0.3639, 0.3439, 0.7751], ["O", 0.6506, 0.9317, 0.7917], ["O", 0.0723, 0.6782, 0.9095], ["O", 0.8485, 0.5224, 0.8463], ["O", 0.5789, 0.9669, 0.8452], ["O", 0.8338, 0.1372, 0.9634], ["Ta", 0.4381, 0.3318, 0.6698], ["O", 0.3335, 0.6527, 0.6388], ["Ta", 0.3558, 0.5562, 0.8923], ["Ta", 0.2846, 0.0622, 0.87], ["Ta", 0.6102, 0.0753, 0.8836], ["O", 0.2582, 0.2695, 0.6862], ["O", 0.3415, 0.1749, 0.9636], ["N", 0.8981, 0.0639, 0.7012], ["Ta", 0.0779, 0.2288, 0.8728], ["O", 0.0071, 0.5038, 0.9648], ["O", 0.8195, 0.3808, 0.7464], ["O", 0.4043, 0.7216, 0.8714], ["Ta", 0.635, 0.1816, 0.6601], ["Ta", 0.7186, 0.9079, 0.727], ["O", 0.8099, 0.6024, 0.8934], ["O", 0.0172, 0.5193, 0.6381], ["O", 0.1547, 0.3579, 0.6388], ["Ta", 0.0027, 0.6966, 0.8728], ["O", 0.4578, 0.2389, 0.8658], ["Ta", 0.6551, 0.4022, 0.8753], ["Ta", 0.1824, 0.1832, 0.9367], ["O", 0.2713, 0.4397, 0.8568], ["N", 0.847, 0.6607, 0.6415], ["Ta", 0.797, 0.9928, 0.8223], ["O", 0.1605, 0.8361, 0.6388], ["Ta", 0.114, 0.2106, 0.717], ["O", 0.5567, 0.156, 0.9132], ["O", 0.6832, 0.8462, 0.9653], ["O", 0.8345, 0.8436, 0.7443], ["Ta", 0.0093, 0.7096, 0.6645], ["Ta", 0.5128, 0.6491, 0.6692], ["Ta", 0.1191, 0.9591, 0.8032], ["O", 0.7012, 0.0028, 0.9078], ["Ta", 0.8211, 0.9869, 0.662], ["N", 0.2679, 0.9522, 0.8301], ["Ta", 0.8171, 0.9814, 0.9366], ["O", 0.3242, 0.6762, 0.965], ["O", 0.6087, 0.5037, 0.8468], ["O", 0.6945, 0.3239, 0.804], ["O", 0.844, 0.1786, 0.8099], ["O", 0.9597, 0.9993, 0.8061], ["O", 0.5933, 0.413, 0.9142], ["N", 0.5517, 0.5191, 0.6886], ["O", 0.7774, 0.5809, 0.782], ["O", 0.3515, 0.1948, 0.6368], ["O", 0.8876, 0.0716, 0.8601], ["Al", 0.0057, 0.8693, 0.7343], ["O", 0.1678, 0.8186, 0.9643], ["O", 0.7052, 0.0749, 0.7386], ["O", 0.5036, 0.5375, 0.7913], ["O", 0.5055, 0.2092, 0.685], ["O", 0.0014, 0.1231, 0.9126], ["O", 0.0828, 0.8907, 0.8779], ["O", 0.0207, 0.3531, 0.853], ["O", 0.8035, 0.8122, 0.9208], ["O", 0.5325, 0.6214, 0.9103], ["O", 0.4915, 0.0156, 0.9648], ["O", 0.2847, 0.3561, 0.7412], ["O", 0.0499, 0.348, 0.6968], ["Ta", 0.3587, 0.8348, 0.8417], ["Ta", 0.6822, 0.6055, 0.9321], ["N", 0.733, 0.2669, 0.8665], ["O", 0.3334, 0.5803, 0.6893], ["O", 0.0145, 0.4806, 0.8068], ["O", 0.0832, 0.6053, 0.6876], ["O", 0.3884, 0.9554, 0.8797], ["Ta", 0.1557, 0.4985, 0.6679], ["Al", 0.6992, 0.3993, 0.769], ["Al", 0.508, 0.1716, 0.9485], ["O", 0.6527, 0.3207, 0.9652], ["O", 0.481, 0.4902, 0.6367], ["O", 0.6941, 0.7657, 0.8199], ["O", 0.1867, 0.3218, 0.9641], ["N", 0.3531, 0.7016, 0.8098], ["Ta", 0.7625, 0.6274, 0.8198], ["O", 0.9931, 0.7972, 0.6993], ["O", 0.8216, 0.6501, 0.9635], ["O", 0.9563, 0.7735, 0.8293], ["Ta", 0.1559, 0.6543, 0.9443], ["O", 0.2192, 0.5574, 0.9163], ["O", 0.1696, 0.1472, 0.8527], ["O", 0.0071, 0.2439, 0.7483], ["O", 0.156, 0.6743, 0.8523], ["O", 0.0145, 0.0225, 0.9621], ["O", 0.6628, 0.8118, 0.6369]]}, "definitions": "The barrier for holes is the channel's valence edge less the insulator's, and that for electrons is the insulator's conduction edge less the channel's. By our own rule, the glass's valence edge passes over one filled level for every 20 anions, which in oxides usually puts it 0.2 to 0.7 eV under the highest, and with nitrogen can put it further. Its conduction edge passes over up to as many empty levels that are spread over fewer than ten atoms.", "run_times": ["r²SCAN and HSE06 on the channel's crystal (8 atoms): 8 s on 16 vCPUs (Intel Xeon).", "melt, quench and vibrations of the glass with PET-MAD, 6 runs (102 atoms): 1,990 to 2,367 s each on 4 vCPUs (AMD EPYC).", "r²SCAN relaxation of the glass in the DFT code, 6 runs (102 atoms): 331 to 698 s each on 16 vCPUs (Intel Xeon).", "levels of the glass in the DFT code, once with HSE06 and twice with dielectric-dependent PBE0, 6 runs (102 atoms): 320 to 874 s each on 16 vCPUs (Intel Xeon).", "melt and quench of the insulator on the channel with PET-MAD, 10 runs (278 atoms): 558 to 1,229 s each on 16 vCPUs (AMD EPYC, Intel Xeon).", "r²SCAN relaxation of the stack in the DFT code, 10 runs (374 atoms): 232 to 810 s each on 16 vCPUs (Intel Xeon)."]}